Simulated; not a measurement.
{"formula": "ZnWO4", "space_group": "P2/c", "property": "Seebeck coefficient against doping and temperature", "of": {"carriers": "electrons"}, "method": {"name": "Boltzmann equation at a constant relaxation time, on HSE06's bands with spin–orbit coupling, as our own script fitted them to its levels and r²SCAN's", "program": "The DFT code and BoltzTraP2 26.3.1", "known_error": "In our only tests with gaps over 1 eV in r²SCAN, on three oxides and TiCoSb, whose gaps reach 2.2 eV, it fell short of all 14 measured coefficients, typically by a third."}, "notes": ["BoltzTraP2 interpolated the bands from 352 k-points that symmetry leaves distinct, and misses further points near the edges by about 1 meV.", "Each mass is that of one parabolic band with as many electrons and the same conductivity or Seebeck coefficient.", "The values without an axis are for grains of all orientations side by side. In so low a symmetry the axes are the conductivity's principal ones, which are found anew at each doping and temperature.", "While one sign of carrier conducts, the coefficient depends on how the relaxation time changes with energy, and not on its length. The second set of values has scattering in proportion to the density of states, which in doped crystals missed measurements by more, nearly always falling short, and sometimes had the wrong sign.", "The highest power factor is sought among the dopings of 10¹⁷ to 10²¹ per cm³ that give the coefficient the carriers' own sign, and leave the Fermi level within 0.5 eV of the gap.", "Doping only moves the Fermi level in the static crystal's bands, which is crude at 10²¹ per cm³. Phonon drag and polarons are left out, and whether the crystal can be so doped or so heated isn't calculated.", "The remaining notes are on the crystal's structure and ground state.", "In a wide-gap oxide of Ti, V, Nb, Ta, Mo or W, the gap in r²SCAN is typically 0 to 15% below the measured edge of absorption, by our tests."], "caution": "The crystal's structure or ground state is in some doubt; see the notes after the results.", "values": {"net_doping_per_cm3": [1e+18, 1e+19, 1e+20, 1e+21], "seebeck_coefficient_microvolt_per_K": {"300 K": [-544, -347, -166, -54], "600 K": [-647, -449, -257, -104], "900 K": [-710, -512, -317, -144]}, "seebeck_coefficient_with_scattering_by_density_of_states_microvolt_per_K": {"300 K": [-482, -287, -112, -8], "600 K": [-575, -377, -186, -32], "900 K": [-633, -435, -239, -65]}, "seebeck_coefficient_by_axis_microvolt_per_K": {"best conducting": {"300 K": [-546, -349, -168, -53], "600 K": [-646, -448, -256, -98], "900 K": [-704, -505, -310, -131]}, "second": {"300 K": [-546, -350, -169, -54], "600 K": [-648, -450, -258, -99], "900 K": [-706, -508, -313, -136]}, "third": {"300 K": [-535, -338, -156, -58], "600 K": [-646, -448, -259, -132], "900 K": [-734, -536, -343, -184]}}, "conductivity_over_relaxation_time_1e18_per_ohm_m_s": {"300 K": [0.019, 0.19, 1.8, 13], "600 K": [0.016, 0.16, 1.5, 12], "900 K": [0.013, 0.12, 1.2, 9.8]}, "conductivity_over_relaxation_time_by_axis_1e18_per_ohm_m_s": {"best conducting": {"300 K": [0.025, 0.25, 2.4, 18], "600 K": [0.021, 0.21, 2.0, 16], "900 K": [0.017, 0.17, 1.6, 13]}, "second": {"300 K": [0.021, 0.21, 2.0, 16], "600 K": [0.018, 0.18, 1.7, 14], "900 K": [0.014, 0.14, 1.4, 11]}, "third": {"300 K": [0.01, 0.1, 0.96, 6.1], "600 K": [0.0083, 0.082, 0.79, 6.1], "900 K": [0.0069, 0.069, 0.67, 5.9]}}, "fermi_level_above_the_conduction_band_bottom_eV": {"300 K": [-0.1, -0.04, 0.04, 0.19], "600 K": [-0.26, -0.14, -0.01, 0.17], "900 K": [-0.45, -0.27, -0.09, 0.13]}, "conductivity_mass_in_electron_masses": {"300 K": [1.5, 1.5, 1.6, 2.1], "600 K": [1.8, 1.8, 1.9, 2.4], "900 K": [2.2, 2.3, 2.3, 2.9]}, "seebeck_mass_in_electron_masses": {"300 K": [1.5, 1.5, 1.5, 1.8], "600 K": [1.6, 1.6, 1.7, 1.9], "900 K": [1.8, 1.8, 1.8, 1.9]}, "highest_power_factor_over_relaxation_time_1e10_W_per_m_K2_s": {"300 K": 5.1, "600 K": 14, "900 K": 21}, "doping_at_that_power_factor_per_cm3": {"300 K": 2e+20, "600 K": 5e+20, "900 K": 7e+20}, "seebeck_coefficient_at_that_power_factor_microvolt_per_K": {"300 K": -129, "600 K": -140, "900 K": -164}, "gap_of_these_bands_eV": 4.4}, "structure": {"cell": {"a": 4.675, "b": 5.725, "c": 4.912, "beta": 90.57}, "sites": [["Zn", "2e", 0, 0.1797, 0.25], ["W", "2f", 0.5, 0.683, 0.25], ["O", "4g", 0.2438, 0.124, 0.5969], ["O", "4g", 0.2832, 0.394, 0.0635]], "relaxed_in": "r²SCAN", "starting_structure": "a measured one from the Crystallography Open Database"}, "ground_state": {"method": "r²SCAN", "program": "dft", "energy_above_hull_meV_per_atom": 0, "magnetic_order": "none"}, "notes_on_the_results": {"notes": ["The bands are r²SCAN's, corrected by a fit to HSE06's own levels at 45 k-points. Near the edges the fit misses a point that is left out of it by about 5 meV, on average.", "The bands have a gap of 4.40 eV, against a gap of 3.28 eV in r²SCAN with spin–orbit coupling.", "Within 0.3 eV of their bottom, the conduction bands have minima at the zone-boundary point k = (0, 0.5, 0) (one valley). Here k is in the reciprocal axes of the conventional cell. Valleys with a barrier of under 15 meV between them count as one.", "The remaining notes are on the crystal's structure and ground state.", "Learned potentials relaxed some other structures of this formula and put them higher, and DFT didn't calculate them, so one may still be lower."]}, "run_times": {"this_property": ["r²SCAN+SOC single point with band energies, 6 runs (12 atoms, 72 k-points): from 14 s (bands at 14 k-points) to 1.7 min (bands at 99 k-points) on 16 vCPUs, summing to 3.9 min.", "Gaussian-process model of a hybrid's correction to the bands, 3 runs: 2 s each on 4 vCPUs (Intel Xeon), summing to 6 s.", "HSE06+SOC single point with band energies, 2 runs (12 atoms, 36 k-points, light settings): 2.8 min (bands at 13 k-points) and 3.9 min (bands at 18 k-points) on 16 vCPUs (AMD EPYC).", "BoltzTraP2, band interpolation and Boltzmann transport (12 atoms, 12 bands, 352 irreducible k-points): 6 s on 4 vCPUs (Intel Xeon).", "BoltzTraP2, band interpolation and search for valleys (12 atoms, 12 bands, 352 irreducible k-points): 2 s on 4 vCPUs (Intel Xeon).", "Together these used 2.8 vCPU-hours."]}}